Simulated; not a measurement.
{"formula": "BiSbAs", "space_group": "C2/m", "property": "orbital make-up of the electronic states", "method": {"name": "r²SCAN+rVV10, with Löwdin's projections of the states", "program": "our DFT code", "known_error": "In our tests on 61 crystals, our DFT code and VASP agreed within 0.05 eV on a centre and 1 point on a share nine times in ten, but another choice of orbitals often changes a share by 10 to 60% of itself, and typically moves a centre by 0.1 eV, or by 0.3 for an early metal's d and 0.7 for a metal's p."}, "notes": ["Our DFT code projects the states on free atoms' orbitals, made orthogonal by Löwdin's method, and our own script averages over energy, so counts and shares are approximate.", "A shell's centre is the mean energy of the middle 80% of its filled states, over all its element's atoms, and its marks are the means around their 10% and 90% points. Its count includes its share of the bonds, so a formally empty shell has one too.", "Energies are from the Fermi level, and states are counted down to −17 eV. A shell may have gaps between its marks, so its centre is a mean and needn't be a level. Weight in a distant band can pull a mark far out, and the centre too.", "Densities of states are of both spins, and are converged to about 5%, except beside narrow peaks and in dips. Those at the Fermi level are averaged over about 0.1 eV, so beside a steep edge they take in its tail.", "The rest of the states lies in shells that aren't named, such as most elements' outer s, or in no orbital, as between the atoms.", "These states are calculated without spin–orbit coupling, which would split Bi 6p and Sb 5p."], "values": {"filled_shells": {"Bi 6s": {"electrons_per_atom": 1.9, "centre_eV": -11.18, "lower_mark_eV": -13.3, "upper_mark_eV": -6.0}, "Bi 6p": {"electrons_per_atom": 2.9, "centre_eV": -3.35, "lower_mark_eV": -8.7, "upper_mark_eV": -1.2}, "Sb 5s": {"electrons_per_atom": 1.8, "centre_eV": -9.55, "lower_mark_eV": -12.4, "upper_mark_eV": -4.0}, "Sb 5p": {"electrons_per_atom": 3.1, "centre_eV": -3.72, "lower_mark_eV": null, "upper_mark_eV": -1.3}, "As 4s": {"electrons_per_atom": 1.8, "centre_eV": -10.98, "lower_mark_eV": -13.2, "upper_mark_eV": -6.0}, "As 4p": {"electrons_per_atom": 3.5, "centre_eV": -3.2, "lower_mark_eV": -7.4, "upper_mark_eV": -1.4}}, "states_at_the_fermi_level_per_eV_per_atom": 0.11, "mean_states_per_eV_per_atom_in_ranges_from_the_fermi_level": {"−1.5 to 0 eV": 0.29, "−0.3 to 0 eV": 0.14, "0 to 0.3 eV": 0.11, "0 to 1.5 eV": 0.5}, "shares_at_the_fermi_level_percent": {"Bi 6p": 36, "Sb 5p": 24, "As 4p": 20, "As 4s": 7, "Sb 5s": 6, "Bi 6s": 4, "the rest": 3}, "states_at_the_fermi_level_per_eV_per_atom_of_its_element": {"Bi 6s": 0.012, "Bi 6p": 0.12, "Sb 5s": 0.021, "Sb 5p": 0.082, "As 4s": 0.025, "As 4p": 0.066}}, "structure": {"cell": {"a": 18.969, "b": 4.214, "c": 4.475, "beta": 96.88}, "sites": [["Bi", "4i", 0.0813, 0, 0.0649], ["Sb", "4i", 0.2594, 0, 0.285], ["As", "4i", 0.402, 0, 0.3415]], "relaxed_in": "r²SCAN+rVV10", "starting_structure": "a calculated one from the Alexandria database"}, "ground_state": {"method": "r²SCAN+rVV10", "program": "our DFT code", "energy_above_hull_meV_per_atom": 37, "magnetic_order": "none"}, "notes_on_the_results": {"notes": ["Part of Sb 5p lies far down, among the s bands, which pull its lower mark down to −9.0 eV, so that isn't given as a value.", "Within 1.5 eV of the Fermi level the density of states, per eV and atom and averaged over about 0.1 eV, is highest (0.72) at +0.95 eV. Within 1.5 eV of the Fermi level it is lowest (0.089) at +0.05 eV.", "The remaining notes are on the crystal's structure and ground state.", "Spin–orbit coupling takes the ground state's density of states at the Fermi level from 0.11 to 0.08 per eV per atom."]}, "run_times": {"this_property": ["Our DFT code, r²SCAN+rVV10 single point with density of states (6 atoms, 648 k-points, 3,840-point k-mesh for the density of states): 85 s on 16 vCPUs (Intel Xeon)."]}}